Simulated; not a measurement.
{"material": "Gd on 4H-SiC(000-1)", "family": "contacts to silicon carbide", "design": {"semiconductor": "4H-SiC", "face": "(000-1)", "contact": "Gd"}, "name": "Gd on 4H-SiC(000-1)", "semiconductor": "4H-SiC", "semiconductor_face": "(000-1)", "contact": "Gd", "contact_structure": "hcp", "contact_space_group": "P6_3/mmc", "spin": "none, so any magnetic order is left out", "terminating_element": null, "segregated_element": null, "method": "Periodic cells of alternating semiconductor and contact, each with two interfaces and its own orientation of the contact, which takes the strain. The learned potential PET-MAD chose each cell's endings and arrangement. Our DFT code then relaxed all but the semiconductor's middle in r²SCAN (PAW, 480 eV). A barrier joins r²SCAN's Fermi level to the bulk's HSE06 band edges through the electrostatic potential in that middle, with spin–orbit coupling in the valence edge. It is the named face's, and the interface energy is the mean of that face's and the opposite one's. The interface energy is against the bulk semiconductor and the strained contact, whose strain energy is the learned potential's, at the chemical potentials given, which are in the middle of any range that is left free, and against the pure element for any added atoms. That with no reservoir has each cell at the potentials that favour it least, of those that the two crystals allow. A relaxation has settled once its forces are under 0.12 eV/Å and the next step promises under 0.03 eV, or once they are under 0.35 eV/Å and two steps have gained under 0.03 eV.", "check_against_measurements": {"summary": "This method failed its comparison with measurements on such contacts. Against 8 published barriers of cleanly laid or reacted contacts on bare 6H-SiC, it was 0.39 eV off (root mean square), and 0.18 eV too high on average. Seven more, on oxygen-covered 3C-SiC, were 0.71 eV too low. Over all 15, the difference between two contacts was 0.51 eV off, which is worse than the 0.41 eV of predicting none, and had the right sign in only 12 of 23 pairs that differ by 0.2 eV or more. Most compounds, and interface energies, are unchecked. The calculated gaps are 0.11 to 0.14 eV under the measured ones in Hara's thesis (Kyoto University). So these values are this method's, and aren't known to be a real contact's.", "properties": {}}, "known_limit": "Where our DFT code holds a lanthanide's 4f shell in the core, it uses pslibrary's PAW files with an added f projector. That projector was set by agreement with VASP, so a repeat in VASP isn't wholly independent.", "notes": ["with one cell, the barrier is that of the arrangement found, and another search could give a different one", "on this polar face the barrier is rough, as the potential's slope in the semiconductor's middle is followed in a straight line to the face", "the 4f electrons of Gd are held in the core, as for a trivalent atom", "every interface is clean and at 0 K; the search lets the outer 3 to 4 Å of each crystal mix, which for a reactive metal can take up most or all of the contact, as that may be only 11 Å thick", "the search is short and can miss the lowest arrangement, and the barriers have no image lowering or band bending", "the k-mesh is shifted to leave out the zone's centre, so states at a band's very edge aren't sampled; a negative barrier means that the Fermi level lies in the band, and its size is rough", "VASP supplied the band edges' small steps from the k-mesh to the true extrema, and the spin–orbit shift", "the learned potential was given Y in place of Gd", "the search could add or remove outer atoms, so the element that meets the contact needn't be the one that usually ends this face"], "electron_barrier_eV": 2.2, "hole_barrier_eV": 0.94, "hse06_band_gap_eV": 3.14, "interface_energy_J_per_m2": 0.72, "interface_energy_with_no_reservoir_J_per_m2": 0.98, "values_are": "means over the cells", "cells_without_a_result": 0, "barrier_standard_error_eV": 0.27, "barrier_standard_error_is": "from the 0.27 eV by which such a contact's cells usually scatter", "chemical_potentials_against_the_elements_eV": {"Si": -0.36, "C": -0.36, "Gd": 0.0}, "cells": [{"contact_face": "(0001)", "contact_strains_percent": [-3.2, -3.2], "area_angstrom2": 32.8, "formula": "C28Gd15Si31", "electron_barrier_eV": 2.2, "hole_barrier_eV": 0.94, "interface_energy_J_per_m2": 0.72, "rough_electron_barrier_at_the_opposite_face_eV": 1.2, "k_mesh": [6, 6, 1], "largest_force_eV_per_angstrom": 0.106, "relaxation_settled": true, "thickest_mixed_layer_angstrom": 0.0, "contact_atoms": 15, "contact_atoms_over_3.6_angstrom_from_the_semiconductors": 9, "structure_from_the_learned_potential": {"lattice_angstrom": [[6.152, 0.0, 0.0], [3.076, 5.327, 0.0], [0.697, -2.402, 34.095]], "species": ["Gd", "Gd", "Gd", "Gd", "Gd", "Gd", "Si", "Si", "C", "C", "C", "C", "Si", "Si", "Si", "Si", "Si", "Si", "C", "C", "C", "C", "Si", "Si", "Si", "Si", "C", "C", "C", "C", "Si", "Si", "Si", "Si", "C", "C", "C", "C", "Si", "Si", "Si", "Si", "C", "C", "C", "C", "Si", "Si", "Si", "Si", "C", "C", "C", "C", "Si", "Si", "Si", "Si", "C", "C", "C", "C", "Si", "Si", "Si", "Gd", "Gd", "Gd", "Gd", "Gd", "Gd", "Gd", "Gd", "Gd"], "cartesian_positions_angstrom": [[1.362, 0.604, -13.437], [7.47, 4.155, -13.38], [4.416, 2.412, -13.409], [2.419, 2.319, -10.442], [5.561, 0.671, -10.623], [5.253, 4.275, -10.376], [3.096, 3.643, -7.915], [1.498, 0.871, -7.931], [6.121, 1.72, -7.228], [7.703, 4.465, -7.215], [3.02, 1.83, -7.301], [4.681, 4.426, -7.29], [4.536, 0.9, -7.901], [6.246, 3.473, -7.848], [3.058, 1.794, -5.37], [4.636, 4.437, -5.364], [6.141, 1.757, -5.338], [7.694, 4.448, -5.333], [4.593, 0.896, -4.723], [6.158, 3.542, -4.724], [1.539, 0.884, -4.732], [3.087, 3.561, -4.731], [4.614, 0.888, -2.832], [6.152, 3.552, -2.832], [1.538, 0.888, -2.832], [3.076, 3.552, -2.832], [0.0, 0.0, -2.209], [7.69, 2.664, -2.209], [6.152, 5.327, -2.209], [4.614, 2.664, -2.209], [0.0, 0.0, -0.315], [7.69, 2.664, -0.315], [6.152, 5.327, -0.315], [4.614, 2.664, -0.315], [4.614, 0.888, 0.315], [6.152, 3.552, 0.315], [1.538, 0.888, 0.315], [3.076, 3.552, 0.315], [4.614, 0.888, 2.203], [6.152, 3.552, 2.203], [1.538, 0.888, 2.203], [3.076, 3.552, 2.203], [3.076, 1.776, 2.826], [4.614, 4.44, 2.826], [6.152, 1.776, 2.826], [7.69, 4.44, 2.826], [3.076, 1.769, 4.722], [4.617, 4.442, 4.721], [6.151, 1.776, 4.733], [7.685, 4.442, 4.722], [4.612, 0.886, 5.361], [6.151, 3.554, 5.357], [1.539, 0.886, 5.36], [3.075, 3.549, 5.34], [3.074, 3.546, 7.216], [6.151, 3.596, 7.26], [1.573, 0.863, 7.265], [4.578, 0.864, 7.267], [7.686, 2.662, 7.837], [4.614, 2.663, 7.837], [-0.0, -0.008, 7.839], [3.075, -0.0, 7.931], [7.678, 2.69, 9.706], [4.625, 2.71, 9.706], [3.089, 5.252, 9.708], [3.087, 0.024, 10.442], [6.155, 1.757, 11.914], [3.079, 3.526, 11.941], [5.052, -0.013, 14.797], [5.142, 3.583, 14.813], [2.067, 1.708, 14.802], [6.136, 5.317, 17.721], [6.14, 1.752, 17.708], [3.05, 3.531, 17.717]]}, "structure_relaxed_in_r2scan": {"lattice_angstrom": [[6.152, 0.0, 0.0], [3.076, 5.327, 0.0], [0.78, -2.459, 33.898]], "species": ["Gd", "Gd", "Gd", "Gd", "Gd", "Gd", "Si", "Si", "C", "C", "C", "C", "Si", "Si", "Si", "Si", "Si", "Si", "C", "C", "C", "C", "Si", "Si", "Si", "Si", "C", "C", "C", "C", "Si", "Si", "Si", "Si", "C", "C", "C", "C", "Si", "Si", "Si", "Si", "C", "C", "C", "C", "Si", "Si", "Si", "Si", "C", "C", "C", "C", "Si", "Si", "Si", "Si", "C", "C", "C", "C", "Si", "Si", "Si", "Gd", "Gd", "Gd", "Gd", "Gd", "Gd", "Gd", "Gd", "Gd"], "cartesian_positions_angstrom": [[1.314, 0.706, -13.419], [7.389, 4.213, -13.285], [4.317, 2.514, -13.422], [2.493, 2.311, -10.296], [5.534, 0.921, -10.668], [5.1, 4.34, -10.223], [3.113, 3.663, -7.881], [1.478, 0.882, -7.9], [6.106, 1.712, -7.198], [7.696, 4.471, -7.233], [3.002, 1.847, -7.288], [4.701, 4.435, -7.286], [4.516, 0.923, -7.924], [6.253, 3.442, -7.855], [3.051, 1.799, -5.364], [4.644, 4.437, -5.359], [6.136, 1.755, -5.327], [7.691, 4.45, -5.345], [4.586, 0.895, -4.722], [6.161, 3.543, -4.721], [1.538, 0.885, -4.727], [3.085, 3.568, -4.734], [4.614, 0.888, -2.832], [6.152, 3.552, -2.832], [1.538, 0.888, -2.832], [3.076, 3.552, -2.832], [0.0, 0.0, -2.209], [7.69, 2.664, -2.209], [6.152, 5.327, -2.209], [4.614, 2.664, -2.209], [0.0, 0.0, -0.315], [7.69, 2.664, -0.315], [6.152, 5.327, -0.315], [4.614, 2.664, -0.315], [4.614, 0.888, 0.315], [6.152, 3.552, 0.315], [1.538, 0.888, 0.315], [3.076, 3.552, 0.315], [4.614, 0.888, 2.203], [6.152, 3.552, 2.203], [1.538, 0.888, 2.203], [3.076, 3.552, 2.203], [3.076, 1.776, 2.826], [4.614, 4.44, 2.826], [6.152, 1.776, 2.826], [7.69, 4.44, 2.826], [3.075, 1.771, 4.721], [4.618, 4.444, 4.721], [6.151, 1.777, 4.734], [7.684, 4.444, 4.721], [4.612, 0.888, 5.357], [6.151, 3.555, 5.356], [1.539, 0.888, 5.357], [3.075, 3.553, 5.332], [3.075, 3.554, 7.205], [6.151, 3.598, 7.26], [1.574, 0.868, 7.261], [4.575, 0.87, 7.262], [7.691, 2.667, 7.829], [4.61, 2.669, 7.829], [-0.002, -0.001, 7.829], [3.075, 0.003, 7.934], [7.722, 2.688, 9.687], [4.585, 2.704, 9.69], [3.074, 5.276, 9.688], [3.074, 0.007, 10.494], [6.165, 1.776, 11.88], [3.056, 3.544, 11.908], [5.065, 0.006, 14.809], [5.163, 3.637, 14.752], [2.093, 1.729, 14.772], [6.12, 5.344, 17.588], [6.171, 1.811, 17.649], [3.082, 3.534, 17.654]]}}], "notes_on_the_results": {"notes": ["the search could add or remove atoms at the chemical potentials given, as if from a reservoir, and the interface energy includes what that gained; had the two crystals been their only source, with pure elements left over, the same cells would give 0.98 J/m², or less if those elements reacted in turn"]}, "run_times": ["structure search with the learned potential PET-MAD (74 atoms): 389 s on 16 vCPUs (Intel Xeon).", "r²SCAN relaxation in our DFT code (74 atoms): 155 s on 16 vCPUs (AMD EPYC).", "r²SCAN single point in our DFT code (74 atoms): 148 s on 16 vCPUs (AMD EPYC)."]}